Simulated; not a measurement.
{"formula": "Cd4As2Br3", "space_group": "Pa-3", "property": "the gap, split-off energies, and Rashba and valley splittings of an insulator", "method": {"name": "a study of the band edges with spin–orbit coupling, starting from the crystal as relaxed in r²SCAN+rVV10", "program": "dft", "settings": {"functional": "r2SCAN"}, "run_in": "r²SCAN with spin–orbit coupling", "as_run": ["The DFT code calculated the crystal again in r²SCAN with spin–orbit coupling, self-consistently and with no atom moved."], "in_general": "The DFT code finds the band edges self-consistently with spin–orbit coupling, on the ground state's structure. A Rashba or other linear coefficient is half the slope at which the spins' branches part, from where time reversal joins them. In r²SCAN, split-off energies lie typically 5% under the measurements in Carrier and Wei (arXiv:cond-mat/0403409). One giant Rashba splitting matches Sakano's photoemission (arXiv:1205.3005). The gaps are too narrow. The DFT code gives the levels and spins. Our own scripts take their differences and slopes, and take the crystal field out of a split-off energy by Hopfield's model."}, "notes": ["The DFT code calculated the crystal again in r²SCAN with spin–orbit coupling, self-consistently and with no atom moved.", "The crystal has an inversion, which with time reversal keeps every level twofold, so no band's spins are split."], "structure": {"cell": {"a": 12.62}, "sites": [["Cd", "8c", 0.2186, 0.2186, 0.2186], ["Cd", "24d", 0.0139, 0.7485, 0.4742], ["As", "8c", 0.101, 0.101, 0.101], ["As", "8c", 0.4453, 0.4453, 0.4453], ["Br", "24d", 0.0679, 0.7389, 0.6888]], "relaxed_in": "r²SCAN+rVV10", "starting_structure": "a measured one from the Crystallography Open Database"}, "values": {"band_gap_with_spin–orbit_coupling_in_r²SCAN_in_eV": 1.48, "split-off_energy_of_the_valence_edge_in_r²SCAN_in_eV": null, "spin_splitting_at_the_valence_edge_in_r²SCAN_in_meV": 0, "linear_coefficient_of_the_valence_edge's_spin_splitting_in_r²SCAN_in_eV_Å": 0, "share_of_Rashba's_pattern_in_the_valence_edge's_spins_in_r²SCAN_in_%": 0, "share_of_the_valence_edge's_spins_on_one_axis_in_r²SCAN_in_%": null, "overall_share_of_the_valence_edge's_spins_on_one_axis_in_r²SCAN_in_%": null, "split-off_energy_of_the_conduction_edge_in_r²SCAN_in_eV": null, "spin_splitting_at_the_conduction_edge_in_r²SCAN_in_meV": 0, "linear_coefficient_of_the_conduction_edge's_spin_splitting_in_r²SCAN_in_eV_Å": 0, "share_of_Rashba's_pattern_in_the_conduction_edge's_spins_in_r²SCAN_in_%": 0, "share_of_the_conduction_edge's_spins_on_one_axis_in_r²SCAN_in_%": null, "overall_share_of_the_conduction_edge's_spins_on_one_axis_in_r²SCAN_in_%": null, "valley_splitting_of_the_valence_edge_in_r²SCAN_in_meV": 0}, "notes_on_the_results": {"notes": ["Band gap with the coupling: 1.48 eV, direct, at Γ, against 1.49 eV without it.", "Without the coupling, neither edge is a threefold level that lies clear of the other bands, so no split-off energy is given."]}, "run_times": {"this_calculation": ["r²SCAN single point, 2 runs (72 atoms): 26 s (2×2×2 k-mesh) and 53 s (3×3×3 k-mesh) on 16 vCPUs (Intel Xeon).", "r²SCAN single point with band energies, 2 runs (72 atoms, 2×2×2 k-mesh): 50 s (bands at 2 k-points) and 60 s (bands at 6 k-points) on 16 vCPUs (Intel Xeon).", "r²SCAN+SOC single point with band energies (72 atoms, 2×2×2 k-mesh, with a search for the band edges over many further k-points): 2.5 min on 16 vCPUs (AMD EPYC).", "Together these used 90 vCPU-minutes."]}}